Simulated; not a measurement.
{"formula": "Li2CrO4", "space_group": "R-3", "property": "Bader charges", "method": {"name": "r²SCAN, with Bader's analysis of the density", "program": "our DFT code", "known_error": "In our tests on over 100 crystals, our DFT code's and VASP's mean charges of an element differed by 0.01 e in the median, and by about 0.3 e at most, in perchlorates, where our DFT code's match a calculation with all the electrons."}, "notes": ["A Bader charge is not an oxidation state: in a salt it's usually smaller, and in an alloy it also counts how the atoms share the space.", "Our own script averages the atoms' charges, and gives any maximum of the density on a bond between two like atoms of a non-metal or metalloid to those atoms.", "The remaining notes are on the crystal's structure and ground state.", "In a chromate or an alkali metal's vanadate, the gap in r²SCAN can be too wide, as four were by 15 to 23% in our tests."], "values": {"mean_charges_e": {"Li": 0.91, "Cr": 2.22, "O": -1.01}, "mean_basin_volumes_Å3": {"Li": 3.1, "Cr": 7.1, "O": 17.7}}, "structure": {"cell": {"a": 13.947, "c": 9.311}, "sites": [["Li", "18f", 0.0164, 0.2086, 0.0853], ["Li", "18f", 0.0183, 0.2127, 0.4173], ["Cr", "18f", 0.0135, 0.2104, 0.7503], ["O", "18f", 0.0044, 0.3231, 0.751], ["O", "18f", 0.0767, 0.2056, 0.8963], ["O", "18f", 0.0806, 0.2088, 0.6062], ["O", "18f", 0.1035, 0.216, 0.2516]], "relaxed_in": "r²SCAN", "starting_structure": "a measured one from the Crystallography Open Database"}, "ground_state": {"method": "r²SCAN", "program": "our DFT code", "energy_above_hull_meV_per_atom": 0, "magnetic_order": "none"}, "notes_on_the_results": {"notes": ["The basins leave out 3% of the cell, where the density is under 0.001 electrons per bohr³."]}, "run_times": {"this_property": ["Our DFT code, r²SCAN single point with Bader charges (42 atoms, 100 k-points): 19 s on 16 vCPUs (AMD EPYC)."]}}